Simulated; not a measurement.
{"film": "amorphous Ga–Zn oxide (Ga:Zn = 1:2)", "defect": "one added H", "series": "Added H atoms in amorphous Ga–Zn oxide (Ga:Zn = 1:2), from site to site", "method": "Plane-wave PAW DFT in our DFT code, at the one k-point (¼, ¼, ¼) and at the film's own fixed lattice. r²SCAN found the structures, with the middle of a smooth cutoff at 330 eV in the searches and then at 540 eV. HSE06, DD-PBE0 and HISS are single points at those structures, at 510 eV. DD-PBE0 has 1/ε∞ = 0.302 of exact exchange, by the film's calculated ε∞, and HISS is a double range-separated hybrid. An even number of electrons was relaxed without spin, and then tested for a lower magnetic state in r²SCAN, but in the hybrids only at saddles with a narrow gap. \"HSE06, relaxed\" is no single point, but has each structure converged again in HSE06. At each charge DFT relaxed starting structures about the site, and for a full shell that stayed there a learned potential proposed more. The lowest form at the site was taken, which needn't be the lowest in the cell. Where hops were searched, it then settled, step by step, into any lower minimum that it reaches with its electrons kept, either over less than 0.2 eV or, if that minimum is no hop away, by a way no higher than its lowest hop. Values are for the settled form unless they say otherwise. H was searched throughout one sphere, of radius 3.5 Å about an O, so its forms lie at different places. At +1 it's a hydroxyl. At −1 it was searched as H⁻ on metal, and separately as a hydroxyl beside two electrons that metals trap within 4.2 Å of the H, and a level takes the lower of those in each method unless it says otherwise. That second search mostly began by drawing two metals together as the O between them made way. It had no learned potential, hops or settling, so how fast its form arises is unknown, and charge 0 wasn't started from it. A formation energy has the Fermi level at the conduction edge, counts O from ½O₂ and H from ½H₂ at rest, and has Kumagai and Oba's correction for a charge's images. A level (q/q′) is the Fermi level at which those charges tie. Levels are counted from the same method's conduction edge in the perfect cell, with its atoms at rest, so a negative one is in the gap and a positive one in the band. That edge is at Γ, from a 2×2×2 mesh. Electrons that spread over more than a quarter of the atoms are the band's, and give no value. Atoms' shares and charges, lengths and harmonic wavenumbers are r²SCAN's. A free energy adds the ideal gas and three modes for each atom that comes or goes, and no other change in the film's vibrations or edges. To see whether the glass itself had relaxed, each full shell's form was undone, with any missing O put back in the best of up to 25 holes. A form one hop away wasn't, and may include such a gain. It's the end of one of the lowest few hops, and others may end lower. In, Ga and Zn count as bonded to O within 2.65, 2.35 and 2.5 Å, and to H within 2.45, 2.2 and 2.25. A bond to O is broken or made if it passes that by 0.15 Å on both sides. Coordinates are in Å from the O, the vacant site, the H or the middle of two H.", "film's_making": "The film is modelled by 7 cubic, periodic and stoichiometric cells of 156 atoms, with no surface and no hydrogen of their own. A learned potential cooled each from a melt, at 30 K/ps from 1,900 to 700 K, at no pressure. Most compositions were cooled more slowly, but those like this one then tend to crystallise. 1 more of this film's cells was dropped for beginning to crystallise. r²SCAN relaxed the cells to zero pressure, though a cube keeps a shear stress of about 1 GPa, and aged them: it put a vacancy (neutral, and +2) or a proton at each O, or a hydride beside each metal atom, relaxed, undid that and relaxed again, and kept any form that was over 0.04 eV lower with no O–O or metal–metal bond. A wider search can still find lower ones. A sputtered or ALD film isn't made so, and its structure may differ.", "known_errors": "At 34 sites r²SCAN's search was repeated with twice the effort and another seed. Of their 60 forms, 49 kept their energy within 0.05 eV. Seven came out lower, by up to 0.4 eV (about 30% of r²SCAN's gap), and four higher, by up to 0.75. Forms in five compositions were relaxed again in cells eight times as large, in r²SCAN at the lower cutoff and with no new search. Some bare vacancies then gave their electrons to the band, and fell by 0.4 to 1.5 eV (30% of r²SCAN's gap or more), so the small cell can hold forms that a film wouldn't. They were all three neutral ones whose filled level lay within 0.3 eV of the conduction edge, three of 13 from there to 0.7, and seven of nine at +1 within 0.6, but none of 13 deeper forms. With electrons kept at the defect, 39 levels moved by 0.05 eV (root mean square; 4% of that gap), and 81 formation energies by 0.06, but 20 others, in which more than five atoms move over 0.5 Å, by 0.18 (15%). At the same structures, 16 r²SCAN levels differed in VASP by 0.04 eV, and 40 formation energies by 0.07 (root mean squares; 3 and 5% of the gap). From each method's conduction edge, 29 levels lay on average 0.57 eV higher in r²SCAN than in the RPA with G₀W₀'s edge, and 0.40 higher in HSE06 (19 and 14% of G₀W₀'s gap). DD-PBE0's and HISS's differed from the RPA's by 2 and 5% of it (root mean squares), though their gaps are 17% wider. Those tests were made before the hydroxyl was searched at −1. With about twice the starts its energy stayed within 0.05 eV at 17 of 24 sites, fell at six, by up to 0.3 eV (about 25% of r²SCAN's gap), and rose at one, by 0.4. A site then also starts from the whole cell's other minima, which lowered about one in eight, by a median of 0.3 eV and up to 1.2. Others may be missed by as much. In cells eight times as large, 20 forms with two electrons trapped beside one H were relaxed again too. Five of the nine whose filled level lay over r²SCAN's conduction edge or within 0.3 eV of it gave them to the band, but none of 11 deeper ones. With their electrons kept, their levels moved by 0.05 eV (root mean square; 3% of r²SCAN's gap). With the hydroxyl, 13 r²SCAN levels differed in VASP by 0.02 eV (2% of the gap), and 11 lay on average 0.57 eV over the RPA's, HSE06's 0.36 over, DD-PBE0's 0.04 under and HISS's 0.06 over (19, 12, 1 and 2% of G₀W₀'s gap). The correction for images puts its whole charge at the H, which by a model of two point charges lowers its level by about 0.02 eV.", "lab_check": "We found no measured thermodynamic level or formation energy of this defect in an amorphous film, so those and their trends with composition are unchecked. r²SCAN and HSE06 make H a shallow donor in crystalline ZnO, In₂O₃ and β-Ga₂O₃, as H or muonium is observed to be, while DD-PBE0 and HISS put its (+1/−1) level 0.3 eV under β-Ga₂O₃'s conduction edge. In dense amorphous InGaZnO₄ each method makes the lowest H⁺ stabler than the lowest H⁻ up to the conduction edge, in all eight cells, and in HSE06 no neutral atom was stable at any of 58 sites, as measured carriers and muons imply. A hydroxyl beside two trapped electrons, which was searched after that check, is stabler than the cell's lowest H⁺ at the edge in one of them in DD-PBE0 and HISS, and in none in r²SCAN or HSE06. With no bar set, H⁻'s filled level there (at the 50 or so sites where it stood out from the valence band) was on average 27% shallower in HSE06 than a measured state that grows with H but may be OH's, and 3 to 6% deeper in HISS and DD-PBE0. Five of hydrogen's harmonic wavenumbers in crystalline ZnO and In₂O₃ were 5.3% from measured ones in r²SCAN (root mean square, with the stretches' anharmonicity taken out), which just misses our bar of 5%. HSE06's gap of amorphous InGaZnO₄ is 21% under measured ones, and DD-PBE0's and HISS's are 8 to 9% over.", "cell": {"atoms": "Ga24 Zn48 O84", "side_Å": 12.67, "film's_density_g/cm³": 5.14}, "site": "cell 5, site 113, an O that was chosen at random, apart from its cell's others", "cell's_gap_eV": {"r²SCAN": 1.56, "HSE06": 2.77, "DD-PBE0": 3.98, "HISS": 3.66, "HSE06, relaxed": 2.79}, "calculated_static_permittivity_in_the_correction": 10.6, "charges": [{"charge": "+1", "starting_structures": "56, of which 10 went to another place or bonding", "hydrogen_is": "a hydroxyl", "hydrogen": [{"nearest_O_Å": 1.025, "next_O_Å": 1.52, "between_those_O_Å": 2.53, "nearest_O's_metals": "Ga at 1.92 Å (4 O), Zn at 2.01 Å (4 O), Zn at 2.28 Å (5 O)", "Bader_charge_e": 0.62}], "from_the_chosen_site_Å": 1.64, "film's_change": {"furthest_move": "Zn by 0.42 Å"}, "atoms_within_3.5_Å_xyz": "H 0.00 0.00 0.00; O 0.17 -0.80 0.62; O -0.33 1.33 -0.66; Ga 0.92 0.32 1.98; Ga -0.84 0.59 -2.22; Zn -1.78 -1.79 -0.04; O 2.08 1.30 0.96; Zn 1.17 -2.41 -0.02; O -2.23 -0.57 -1.65; O -0.50 1.45 2.40; Zn 1.35 2.42 -0.70; Zn -1.13 2.56 0.65; Zn 3.05 0.12 -0.37; O 0.34 -0.46 -3.14; O -2.37 -1.35 1.76; O -0.56 -3.19 -0.76; O 2.76 -1.75 -0.80; O 2.63 1.45 -1.79", "H's_wavenumbers_cm⁻¹": [2592, 1339, 1002], "formation_energy_eV": {"r²SCAN": -0.55, "HSE06": -0.3, "DD-PBE0": 0.2, "HISS": 0.07, "HSE06, relaxed": -0.29}, "of_which_the_images'_correction_in_r²SCAN_eV": 0.15, "to_add_for_a_free_energy_eV": {"for its H, against 0.05 bar of H₂": {"100 °C": 0.42, "250 °C": 0.55}}}, {"charge": "0", "searched_without": "any start from the hydroxyl beside trapped electrons, which with one electron may be a form too, and the lowest", "starting_structures": "2, of which 1 gave electrons to the conduction band", "hydrogen_is": "H on metal", "hydrogen": [{"nearest_O_Å": 2.197, "its_metals": "Zn at 1.62 Å (4 O), Zn at 1.69 Å (3 O)", "Bader_charge_e": -0.31}], "from_the_chosen_site_Å": 3.21, "film's_change": {"furthest_move": "Zn by 2.09 Å", "move_over_0.5_Å": "6 Zn, 9 O and 2 Ga", "bonds_broken": "9 Zn–O", "bonds_made": "8 Zn–O"}, "formation_energy_eV": {"r²SCAN": 2.34, "HSE06": 3.01, "DD-PBE0": 3.26, "HISS": 3.59}}, {"charge": "−1", "searched_as": "H⁻ on metal", "starting_structures": "45, of which 16 went to another place or bonding and 5 gave electrons to the conduction band", "hydrogen_is": "H on metal", "hydrogen": [{"nearest_O_Å": 2.426, "its_metals": "Zn at 1.59 Å (3 O), Zn at 1.68 Å (3 O)", "Bader_charge_e": -0.42}], "from_the_chosen_site_Å": 3.2, "film's_change": {"furthest_move": "Zn by 2.08 Å", "move_over_0.5_Å": "5 Zn, 9 O and 2 Ga", "bonds_broken": "7 Zn–O", "bonds_made": "1 Ga–O and 8 Zn–O"}, "atoms_within_3.5_Å_xyz": "H 0.00 0.00 0.00; Zn -1.04 0.10 1.19; Zn 1.65 0.33 -0.03; O 0.96 -2.16 -0.56; Ga -0.57 1.35 -2.03; O 1.33 1.52 -1.65; O -1.91 1.68 -0.80; Zn 0.69 -2.43 1.33; O -0.27 -1.20 2.60; O 1.98 1.31 1.63; O -0.78 -0.38 -2.79; Zn -0.41 -2.16 -1.94; O -2.76 -0.84 1.13; O -2.00 1.46 2.15; O 3.44 -0.43 -0.13", "H's_wavenumbers_cm⁻¹": [1800, 946, 626], "highest_filled_Kohn–Sham_level_with_over_8%_on_H,_where_near_or_over_the_valence_edge_eV": {"r²SCAN": -1.36, "HSE06": -2.5, "DD-PBE0": -3.69, "HISS": -3.33, "HSE06, relaxed": -2.53}, "formation_energy_eV": {"r²SCAN": 0.85, "HSE06": 0.71, "DD-PBE0": 0.29, "HISS": 0.58, "HSE06, relaxed": 0.69}, "of_which_the_images'_correction_in_r²SCAN_eV": 0.07, "a_lower_form_one_hop_away": {"hop": "H moves among the metals", "barrier_in_r²SCAN_eV": 0.84, "formation_energy_eV": {"r²SCAN": 0.21, "HSE06": -0.03, "DD-PBE0": -0.56, "HISS": -0.47, "HSE06, relaxed": -0.04}}}, {"charge": "−1", "searched_as": "a hydroxyl beside two trapped electrons", "starting_structures": "84, of which 19 went to another place or bonding, 11 gave electrons to the conduction band and 4 trapped their charge elsewhere in the film. The structure given was relaxed from a minimum of another search in this cell", "hydrogen_is": "a hydroxyl", "hydrogen": [{"nearest_O_Å": 0.987, "next_O_Å": 1.76, "between_those_O_Å": 2.73, "nearest_O's_metals": "Ga at 1.86 Å (4 O), Zn at 2.01 Å (4 O)", "Bader_charge_e": 0.62}], "trapped_electrons": {"of_the_highest_filled_level": "Ga with 3 O has 23% (and gains 0.71 e), Zn with 3 O has 20% (and gains 0.43 e)", "closest_of_those_metals": "Ga–Zn at 2.48 Å, against 3.35 in the perfect film"}, "from_the_chosen_site_Å": 2.91, "film's_change": {"furthest_move": "O by 2.74 Å", "move_over_0.5_Å": "4 O and 6 Zn", "bonds_broken": "1 Ga–O and 7 Zn–O", "bonds_made": "7 Zn–O"}, "atoms_within_3.5_Å_xyz": "H 0.00 0.00 0.00; O 0.38 -0.90 0.16; O -0.91 1.40 -0.55; Ga -0.96 -1.97 0.87; Zn -0.61 0.63 -2.31; Zn 1.06 -1.88 -1.46; O -2.31 -0.71 1.26; Zn -2.73 0.47 -0.39; O -2.18 -0.46 -1.96; O 0.75 -0.58 -2.96; Zn 3.17 0.14 -0.02; O 2.61 1.24 1.44; Ga -1.08 3.04 0.27; Zn 2.00 2.62 0.14; Zn -2.06 0.76 2.56; O 2.92 -1.47 -0.87; O -1.36 -3.11 -0.48; O 2.75 1.55 -1.48", "H's_wavenumbers_cm⁻¹": [3268, 1119, 860], "trapped_electrons'_Kohn–Sham_level_eV": {"r²SCAN": -0.59, "HSE06": -1.26, "DD-PBE0": -2.31, "HISS": -1.77, "HSE06, relaxed": -1.38}, "formation_energy_eV": {"r²SCAN": 0.41, "HSE06": 0.21, "DD-PBE0": -0.22, "HISS": 0.09, "HSE06, relaxed": 0.19}, "of_which_the_images'_correction_in_r²SCAN_eV": 0.05, "relaxed_at_+1,_in_r²SCAN_at_the_lower_cutoff": {"over_the_form_given_at_+1_eV": -0.04, "film's_furthest_atom_from_its_first_place_Å": 2.45}}], "level_(+1/−1)_from_the_conduction_edge_eV": {"r²SCAN": 0.48, "HSE06": 0.26, "DD-PBE0": -0.21, "HISS": 0.01, "HSE06, relaxed": 0.24}, "that_level_with_each_form_at_−1_eV": {"searched as H⁻ on metal": {"r²SCAN": 0.7, "HSE06": 0.51, "DD-PBE0": 0.04, "HISS": 0.26, "HSE06, relaxed": 0.49}, "searched as a hydroxyl beside two trapped electrons": {"r²SCAN": 0.48, "HSE06": 0.26, "DD-PBE0": -0.21, "HISS": 0.01, "HSE06, relaxed": 0.24}}, "that_level_with_the_lower_forms_one_hop_away_eV": {"r²SCAN": 0.38, "HSE06": 0.14, "DD-PBE0": -0.38, "HISS": -0.27, "HSE06, relaxed": 0.13}, "stable_charge_at_the_conduction_edge,_before_any_hop": {"r²SCAN": "+1", "HSE06": "+1", "DD-PBE0": "−1", "HISS": "+1", "HSE06, relaxed": "+1"}, "those_methods_agree_on_it": false, "notes": ["At charge 0, relaxing in HSE06 led to another structure, with a move of 2.2 Å, so that has no value.", "In the first form at −1, the film doesn't go back once the defect is undone, but in r²SCAN stays 1.02 eV over where it began.", "In HISS, the other charge is the stable one after that hop.", "In the second form at −1, a start whose charge was trapped further off, and so doesn't count as this defect's, lay 0.2 eV lower in the search.", "In the second form at −1, the film doesn't go back once the defect is undone, but in r²SCAN stays 0.20 eV over where it began."], "note_on_the_runs": "A run of rough relaxations has up to four, with the time of all and the steps of the longest.", "run_times": ["rough r²SCAN relaxations of a search, in our DFT code, 57 runs (156 to 157 atoms): 55 to 2,968 s each on 4 vCPUs (AMD EPYC, Intel Xeon).", "relaxations with a learned potential, and not DFT, 2 runs (157 atoms): 4 to 5 s each on one shared H100.", "r²SCAN relaxation and single point, in our DFT code, 7 runs (156 to 157 atoms): 117 to 631 s each on 8 vCPUs (AMD EPYC, Intel Xeon).", "single points in HSE06, DD-PBE0, HISS, with the search for lower states, in our DFT code, 5 runs (156 to 157 atoms): 43 to 125 s each on one H100.", "HSE06 relaxation and single point, in our DFT code, 5 runs (156 to 157 atoms): 21 to 68 s each on one H100.", "r²SCAN force constants by finite differences, in our DFT code, 3 runs (157 atoms): 288 to 598 s each on 8 vCPUs (AMD EPYC, Intel Xeon).", "the molecule H₂ in each method, in our DFT code (2 atoms): 42 s on one H200.", "single points in r²SCAN, HSE06, DD-PBE0, HISS, with the search for lower states, in our DFT code (156 atoms): 116 s on one H100.", "single points in HSE06, with the search for lower states, in our DFT code (156 atoms): 42 s on one H100."]}